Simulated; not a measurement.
{"formula": "SrIr", "space_group": "R-3m", "property": "a calculation that gave no result", "of": {"calculation": "a Mössbauer calculation", "settings": {"element": "Ir"}}, "method": {"name": "a Mössbauer calculation, for the crystal as relaxed in r²SCAN+rVV10", "program": "dft"}, "notes": ["The remaining notes are on the crystal's structure and ground state.", "The magnetic orders were compared without spin–orbit coupling, which is strong on Ir, and can change which is lowest.", "r²SCAN+rVV10 can give a metal moments that are too large, or that the real one lacks, and can choose the wrong order."], "caution": "The crystal's structure or ground state is in some doubt; see the notes after the results.", "structure": {"cell": {"a": 4.306, "c": 24.561}, "sites": [["Sr", "6c", 0, 0, 0.0827], ["Ir", "6c", 0, 0, 0.3332]], "relaxed_in": "r²SCAN+rVV10", "starting_structure": "a calculated one from the Alexandria database"}, "ground_state": {"method": "r²SCAN+rVV10", "program": "dft", "energy_above_hull_meV_per_atom": 42, "magnetic_order": "antiferromagnetic"}, "notes_on_the_results": {"notes": ["The electrons settled in another state when they were calculated again.", "The remaining notes are on the crystal's structure and ground state.", "The crystal lies 42 meV per atom above another structure of this formula, one built by analogy with a form of CaIr, in space group P6_3/mmc."]}, "run_times": {"this_calculation": ["r²SCAN+rVV10 single point with electric field gradients (8 atoms, 1,600 k-points, spin-polarised, 800 eV cutoff): 8.7 min on 16 vCPUs (Intel Xeon)."]}}